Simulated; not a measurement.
{"property": "migration barrier of a dopant or an impurity", "host": "Ir", "host_structure": "fcc", "guest": "Mo", "defect": "Mo on a site of Ir, paired with a vacancy of Ir", "definition": "The highest point of the lowest path that was found on which the guest can travel without end in at least one direction, counted from the defect's lowest form (a form is a relaxed local minimum). As for diffusion in equilibrium, the path needn't pass through that form, though a guest that starts there has to get out of it first. Only paths on which the vacancy stays within 3.9 Å of the guest's site count, so the path has any way that the vacancy needs round the guest as well as their exchange. It leaves out the energy to form the vacancy.", "method": "Plane-wave PAW DFT in our DFT code, on the host's r²SCAN lattice, with the supercell fixed and all atoms free. Forms were relaxed from many starts and joined by climbing-image elastic bands, in r²SCAN at 420 eV, in 108 sites with 2×2×2 k-points. In all it took 7 relaxations and 9 bands in r²SCAN. r²SCAN's barrier is from single points on the deciding structures, at 520 eV with 4×4×4 k-points. It has no spin polarisation. There is no zero-point, thermal, spin–orbit or added dispersion term.", "known_errors": "r²SCAN missed 10 measured activation energies of solutes in Cu and Al by 0.23 eV on average (at worst 0.56 too low). No other host was checked. The search can miss a lower form or path. A second one, with other random starts and twice the effort, moved 3 of 97 barriers by over 0.1 eV. VASP, on the same structures, came within 0.02 eV of 18 r²SCAN barriers of closed-shell defects in hosts with a gap, on average, and 0.11 at worst.", "migration_barrier_eV": {"r2SCAN": 2.87}, "r2SCAN_barrier_is_for_travel": "in all three dimensions", "highest_hop_in_which_the_guest_moves": {"top_over_the_lowest_form_eV": {"r2SCAN": 2.87}, "top_over_its_own_lower_end_in_r2SCAN_as_relaxed_eV": 2.73}, "diffusion_by_thermal_vacancies": {"about": "The activation energy is the formation energy, less the binding (positive if they attract), plus the migration barrier, all in r²SCAN.", "r2SCAN_vacancy_formation_eV": 1.58, "r2SCAN_binding_of_the_lowest_pair_eV": -0.12, "r2SCAN_activation_energy_eV": 4.57}, "directions": {"about": "These are r²SCAN's as relaxed, and those by extent count from form A. Directions and planes are in the conventional cell, and stand for their equivalents, which together may span more dimensions than one path does. All but the lowest had a lighter search, and so are upper bounds.", "r2SCAN_barriers_by_extent_of_travel_eV": {"in all three dimensions": 2.82}}, "path": {"about": "Structures and energies here are r²SCAN's as relaxed, before the final single points, and energies count from form A. A letter stands for all of a form's copies by symmetry, and a hop may be taken either way. Up to five of the lowest forms are listed, with those on the path. Other atoms than those named may lie well off their sites.", "forms": {"A": {"r2SCAN_energy_eV": 0.0, "is": "Mo on a site of Ir, with a site of Ir empty 3.8 Å from its own. Nearest to the guest are 12 Ir at 2.69 to 2.73 Å."}, "B": {"r2SCAN_energy_eV": 0.06, "is": "Mo on a site of Ir, with a site of Ir empty 2.7 Å from its own. Nearest to the guest are 11 Ir at 2.67 to 2.73 Å."}}, "hops": [{"hop": 1, "between": ["B", "A"], "largest_moves": "Ir by 2.7 Å", "r2SCAN_energies_along_it_eV": [0.06, 0.59, 2.21, 2.82, 2.41, 1.34, 0.51, 0.0]}, {"hop": 2, "between": ["B", "B"], "largest_moves": "Mo by 2.6 Å", "r2SCAN_energies_along_it_eV": [0.06, 0.56, 1.98, 2.79, 1.98, 0.56, 0.06], "is_the_highest": true}], "a_sequence_of_hops_that_repeats": [1, 2, 1], "at_the_highest_saddle": "Nearest to the guest are 4 Ir at 2.46 Å and 4 Ir at 2.96 Å."}, "r2SCAN_as_relaxed_by_sites_in_the_supercell_eV": {"108": 2.82}, "structures": {"about": "The cells are the host's r²SCAN ones. The atoms are those within 4.5 Å of the guest, in Å from it, as r²SCAN relaxed them. The saddle needn't lie beside the lowest form.", "space_group": "Fm-3m (225)", "conventional_cell_ang": [[3.844, 0.0, 0.0], [0.0, 3.844, 0.0], [0.0, 0.0, 3.844]], "supercell_ang": [[0.0, 0.0, 11.533], [11.533, 0.0, 0.0], [0.0, 11.533, 0.0]], "lowest_form": ["Mo 0.00 0.00 0.00", "Ir -1.90 1.90 0.00", "Ir -1.90 0.00 -1.90", "Ir -1.90 0.00 1.90", "Ir -1.90 -1.90 0.00", "Ir 0.03 1.91 -1.91", "Ir 0.03 1.91 1.91", "Ir 0.03 -1.91 -1.91", "Ir 0.03 -1.91 1.91", "Ir 1.95 0.00 -1.92", "Ir 1.95 1.92 0.00", "Ir 1.95 -1.92 0.00", "Ir 1.95 0.00 1.92", "Ir 0.02 0.00 -3.84", "Ir 0.02 3.84 0.00", "Ir 0.02 0.00 3.84", "Ir 0.02 -3.84 0.00", "Ir 3.90 0.00 0.00"], "highest_saddle": ["Mo 0.00 0.00 0.00", "Ir -0.98 0.98 2.03", "Ir 0.98 -0.98 2.03", "Ir -0.98 0.98 -2.03", "Ir 0.98 -0.98 -2.03", "Ir -0.92 2.81 0.00", "Ir -2.81 0.92 0.00", "Ir 2.81 -0.92 0.00", "Ir 0.92 -2.81 0.00", "Ir 0.97 2.87 1.91", "Ir 2.87 0.97 1.91", "Ir -0.97 -2.87 1.91", "Ir -2.87 -0.97 1.91", "Ir 0.97 2.87 -1.91", "Ir -0.97 -2.87 -1.91", "Ir 2.87 0.97 -1.91", "Ir -2.87 -0.97 -1.91", "Ir 2.87 2.87 0.00", "Ir -2.87 -2.87 0.00", "Ir 0.97 0.97 3.85", "Ir -0.97 -0.97 3.85", "Ir -0.97 -0.97 -3.85", "Ir 0.97 0.97 -3.85"]}, "warnings_in_any_run_including_those_set_aside": {"cutoff_below_recommended": "The cutoff of 420 eV is below the recommended 500 eV."}, "run_times": ["a stretch of the search, which is many r²SCAN relaxations and elastic bands, in our DFT code, 2 runs (107 atoms): 2,905 to 6,924 s each on 16 vCPUs (AMD EPYC).", "r²SCAN single point, at the higher cutoff and on the finer mesh, in our DFT code, 5 runs (107 atoms): 336 to 448 s each on 16 vCPUs (AMD EPYC).", "r²SCAN relaxation and single point of a cell without the pair, in our DFT code, 3 runs (107 to 108 atoms): 458 to 623 s each on 16 vCPUs (AMD EPYC)."]}